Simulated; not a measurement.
{"formula": "K3CmAs2S8", "space_group": "C2/c", "property": "electric field gradients and quadrupole couplings", "method": {"name": "r²SCAN+rVV10", "program": "dft", "known_error": "In our tests on 74 crystals, none a known magnet or with a U, 83 quadrupole couplings lay typically 10% from the measured ones, but small ones can be far off, and in four salts with nearly degenerate d orbitals Fe's Mössbauer splittings were mostly 1.6 to 3 times too large."}, "notes": ["The gradients are for atoms at rest. Vzz is the tensor's principal value of largest size. A coupling is the size of eQVzz/h, for the isotope's tabulated quadrupole moment Q (Stone, IAEA, INDC(NDS)-0833, 2021). A site's number counts its element's sites in the structure's order.", "Spin–orbit coupling is left out, which can move the gradients at and beside Cm. In our tests it moved some heavy elements' by next to nothing, and Bi's in Bi₂Se₃ by over half.", "The gradients are those of the magnetic state, whose order, uneven filling of the orbitals or slight distortion can give a site a gradient or an asymmetry that the structure's symmetry forbids. Where it makes a site's atoms differ, the largest is given. An NQR line leaves out the hyperfine field of that order, which would split it.", "The remaining notes are on the crystal's structure and ground state.", "Nearly all the compounds of Cm from which the hull is built are copies of like elements' compounds, so a missing competing phase is likelier than usual.", "The gap in r²SCAN+rVV10 is typically 20 to 30% too narrow, by our tests.", "r²SCAN+rVV10 can choose the wrong magnetic order, or give one to a crystal that really has none."], "caution": "The crystal's structure or ground state is in some doubt; see the notes after the results.", "values": {"sites": {"K1": {"Vzz_1e21_V_per_m2": 2.7, "asymmetry": 0.49, "isotope": "39K", "quadrupole_coupling_size_MHz": 3.93, "highest_NQR_line_MHz": 2.04}, "K2": {"Vzz_1e21_V_per_m2": -0.49, "asymmetry": 0.17, "isotope": "39K", "quadrupole_coupling_size_MHz": 0.707, "highest_NQR_line_MHz": 0.355}, "K3": {"Vzz_1e21_V_per_m2": 1.81, "asymmetry": 0.35, "isotope": "39K", "quadrupole_coupling_size_MHz": 2.64, "highest_NQR_line_MHz": 1.35}, "Cm": {"Vzz_1e21_V_per_m2": null}, "As": {"Vzz_1e21_V_per_m2": -4.2, "asymmetry": 0.14, "Vzz_axis": "towards a neighbouring S", "isotope": "75As", "quadrupole_coupling_size_MHz": 31.6, "highest_NQR_line_MHz": 15.9}, "S1": {"Vzz_1e21_V_per_m2": 20.3, "asymmetry": 0.09, "isotope": "33S", "quadrupole_coupling_size_MHz": 34.0, "highest_NQR_line_MHz": 17.0}, "S2": {"Vzz_1e21_V_per_m2": 20.2, "asymmetry": 0.17, "isotope": "33S", "quadrupole_coupling_size_MHz": 33.8, "highest_NQR_line_MHz": 17.0}, "S3": {"Vzz_1e21_V_per_m2": 19.5, "asymmetry": 0.22, "isotope": "33S", "quadrupole_coupling_size_MHz": 32.8, "highest_NQR_line_MHz": 16.5}, "S4": {"Vzz_1e21_V_per_m2": 23.2, "asymmetry": 0.04, "isotope": "33S", "quadrupole_coupling_size_MHz": 38.9, "highest_NQR_line_MHz": 19.4}}}, "structure": {"cell": {"a": 10.369, "b": 18.595, "c": 8.745, "beta": 116.39}, "sites": [["K", "4a", 0, 0, 0], ["K", "4e", 0, 0.2361, 0.25], ["K", "4e", 0, 0.4955, 0.25], ["Cm", "4e", 0, 0.7435, 0.25], ["As", "8f", 0.2192, 0.3786, 0.1047], ["S", "8f", 0.0115, 0.3576, 0.5162], ["S", "8f", 0.1835, 0.1755, 0.6489], ["S", "8f", 0.2003, 0.1713, 0.062], ["S", "8f", 0.2455, 0.0083, 0.872]], "relaxed_in": "r²SCAN+rVV10", "starting_structure": "a guess, made by putting other elements into another crystal's structure, with its cell estimated from like compounds, by learned potentials and a fit to DFT's volumes"}, "ground_state": {"method": "r²SCAN+rVV10", "program": "dft", "energy_above_hull_meV_per_atom": 0, "magnetic_order": "ferromagnetic", "kind_of_order_is_decided_in_this_method": false}, "notes_on_the_results": {"notes": ["In 10²¹ V/m², Vzz comes out as −22.8 (asymmetry 0.33) at Cm. That isn't given as a value, since the f shell may be partly filled, and this calculation can't be relied on for which of its orbitals are filled.", "Among the atoms of As, Vzz lies along 2 different directions.", "By Löwdin's projections, As's p orbital along the axis of Vzz holds 0.92 electrons, and the two across it 0.91 each on average. These counts move charge from anions to cations, so they compare only between sites with like neighbours, and to about 0.03 electron. In our tests an imbalance of under 0.2 electron followed the gradient poorly.", "The remaining notes are on the crystal's structure and ground state.", "The magnetic order is undecided, since the lowest states are too close to rank with confidence."]}, "run_times": {"this_property": ["r²SCAN+rVV10 single point with electric field gradients (28 atoms, 48 k-points, spin-polarised): 1.9 min on 16 vCPUs (Intel Xeon).", "r²SCAN+rVV10 single point (28 atoms, 48 k-points, spin-polarised): 49 s on 16 vCPUs (AMD EPYC).", "Together these used 43 vCPU-minutes."]}}